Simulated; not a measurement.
{"formula": "SrAg2GaSn", "space_group": "I4mm", "property": "electric field gradients and quadrupole couplings", "method": {"name": "r²SCAN", "program": "dft", "known_error": "In our tests on 74 crystals, 83 quadrupole couplings of various elements lay typically 10% from the measured ones, and within 25% four times in five, though small ones can be far off."}, "notes": ["The gradients are for atoms at rest. Vzz is the tensor's principal value of largest size. A coupling is the size of eQVzz/h, for the isotope's tabulated quadrupole moment Q (Stone, IAEA, INDC(NDS)-0833, 2021).", "Spin–orbit coupling is left out, which can move the gradients at and beside Sn. In our tests it moved some heavy elements' by next to nothing, and Bi's in Bi₂Se₃ by over half."], "caution": "Some of these results are doubtful; see the notes after them.", "structure": {"cell": {"a": 4.664, "c": 10.873}, "sites": [["Sr", "2a", 0, 0, 0], ["Ag", "4b", 0, 0.5, 0.2417], ["Ga", "2a", 0, 0, 0.6274], ["Sn", "2a", 0, 0, 0.3814]], "relaxed_in": "r²SCAN", "starting_structure": "a calculated one from the Open Quantum Materials Database"}, "values": {"sites": {"Sr": {"Vzz_1e21_V_per_m2": 1.06, "asymmetry": 0.0, "isotope": "87Sr", "quadrupole_coupling_size_MHz": 7.8, "highest_NQR_line_MHz": 1.3}, "Ag": {"Vzz_1e21_V_per_m2": 1.53, "asymmetry": 0.93}, "Ga": {"Vzz_1e21_V_per_m2": 1.88, "asymmetry": 0.0, "Vzz_axis": "along c (towards a neighbouring Sn)", "isotope": "69Ga", "quadrupole_coupling_size_MHz": 7.77, "highest_NQR_line_MHz": 3.89}, "Sn": {"Vzz_1e21_V_per_m2": 7.96, "asymmetry": 0.0}}}, "ground_state": {"method": "r²SCAN", "program": "dft", "energy_above_hull_meV_per_atom": 30, "magnetic_order": "none"}, "notes_on_the_results": {"notes": ["By Löwdin's projections, Ga's p orbital along the axis of Vzz holds 0.75 electrons, and the two across it 0.89 each on average. These counts move charge from anions to cations, so they compare only between sites with like neighbours, and to about 0.03 electron. In our tests an imbalance of under 0.2 electron followed the gradient poorly.", "At Sr, Ag and Sn, a coarser mesh of k-points may change the gradient by up to a quarter, or by 0.04 × 10²¹ V/m² where it is small.", "Where the asymmetry is near 1, Vzz's sign and axis say little."]}, "run_times": {"this_property": ["r²SCAN single point with electric field gradients (5 atoms, 3,888 k-points): 20 s on 16 vCPUs (AMD EPYC).", "r²SCAN single point with electric field gradients (5 atoms, 1,600 k-points): 22 s on 4 vCPUs (AMD EPYC).", "r²SCAN single point (5 atoms, 864 k-points): 32 s on 4 vCPUs (AMD EPYC).", "Together these used 8.9 vCPU-minutes."]}}